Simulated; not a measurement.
{"formula": "Mn3Si", "space_group": "Fm-3m", "property": "core-level shift in X-ray photoemission", "of": {"line": "Mn 2p", "reference": "ferromagnetic MnP, in space group 62"}, "method": {"name": "r²SCAN without spin–orbit coupling, with a core electron lifted to the Fermi level on one atom in a supercell of 32 atoms, and the valence electrons relaxed (ΔSCF). Our own script subtracts the reference crystal's result", "program": "VASP 6.6.1", "known_error": "Our only tests on magnets were ten lines of Fe, Co, Ni, NiO, Co₃Sn₂S₂, CuBi₂O₄ and VN (to which r²SCAN gives moments), of which divalent Cu's lay 1.5 eV below the measured one, and the others from 0.7 below to 0.4 above, while in ionic oxides without moments most lines were about 1 eV too high."}, "notes": ["A positive shift is a higher binding energy than the reference's. The initial-state part is from the level's depth in the ground state, and the screening part is positive where the hole is screened less well than in the reference. Satellites, vibrations and surfaces are left out.", "The level's depth is from the crystal's own cell, and the screening part from two runs of the supercell with the same settings, with the hole and without. There the hole's atom is a species of its own, and the others may have softer PAW files.", "The reference was calculated at its measured structure.", "The remaining notes are on the crystal's structure and ground state.", "A real form can lie above another if it is made at high pressure or temperature. DFT can also misrank two forms, as r²SCAN puts rutile above anatase, and hcp Co above bcc.", "r²SCAN can give a metal moments that are too large, or that the real one lacks, and can choose the wrong order.", "r²SCAN's large moments on Mn made several metals' volumes over 5% too large in our tests."], "caution": "Some of these results are doubtful; see the notes after them.", "values": {"binding_energy_shift_eV": null, "counted_from": "the Fermi level", "reference_counted_from": "the Fermi level"}, "structure": {"cell": {"a": 5.645}, "sites": [["Mn", "4a", 0, 0, 0], ["Mn", "8c", 0.25, 0.25, 0.25], ["Si", "4b", 0.5, 0.5, 0.5]], "relaxed_in": "r²SCAN", "starting_structure": "a measured one from the Crystallography Open Database"}, "ground_state": {"method": "r²SCAN", "program": "our DFT code", "energy_above_hull_meV_per_atom": 80, "magnetic_order": "ferrimagnetic"}, "notes_on_the_results": {"notes": ["With the hole, its atom's moment went from 1.0 to −1.2 μB, which is more than an electron that screens it could do. The electrons have probably ended in another spin state, so these numbers aren't counted as this crystal's values.", "These are the figures that aren't counted. Mn1: 639.07 eV, which is 0.37 higher than in ferromagnetic MnP: −0.30 from the level's depth in the ground state, and +0.67 from the screening of the hole. Mn2: 638.26 eV, which is 0.44 lower than in ferromagnetic MnP: −0.07 from the level's depth in the ground state, and −0.37 from the screening of the hole.", "The spins were started in the crystal's ferrimagnetic order. The calculated moment on Mn, if it is real, would split the line into a multiplet. That is left out, since the level is averaged over both spins, so a spectrum's tallest peak may lie elsewhere. The hole changes its atom's valence moment from 3.1 to 2.8 μB at Mn1. A real line then has satellites, and this is the energy of its best screened part.", "In the reference, the hole changes its atom's moment from 1.9 to 0.3 μB, which is part of the screening there.", "The remaining notes are on the crystal's structure and ground state.", "The crystal lies 80 meV per atom above another structure of this formula, one from our own calculations in space group I4/mmm."]}, "run_times": {"this_property": ["VASP, r²SCAN ground state with its core levels, 2 runs (spin-polarised): 58 s (4 atoms, 17×17×17 k-mesh) and 4.5 min (8 atoms, 896 k-points) on 16 vCPUs.", "VASP, r²SCAN ΔSCF core-level binding energy from a ground state and a core-hole run, 3 runs (32 atoms, 4×4×4 k-mesh, spin-polarised): 13 to 39 min each on 16 vCPUs, summing to 88 min.", "Together these used 25 vCPU-hours.", "Its runs, timed or not, include those on its reference."]}}